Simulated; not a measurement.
{"formula": "Co2Al5", "space_group": "P6_3/mmc", "property": "the elastic constants, and the bulk, shear and Young's moduli, in a hybrid", "method": {"name": "small strains in a hybrid, starting from the crystal as relaxed in r²SCAN0", "program": "dft", "run_in": "r²SCAN0", "by_quantity": ["elastic constant C₁₁, elastic constant C₁₂, elastic constant C₁₃, elastic constant C₃₃, elastic constant C₄₄, elastic constant C₆₆, isotropic Poisson's ratio, isotropic shear modulus, isotropic Young's modulus: r²SCAN0; perhaps far from converged in the k-mesh"], "in_general": "The crystal is strained slightly along each independent direction, in the hybrid that relaxed it and its own magnetic order. Each cell's atoms are relaxed on a coarse k-mesh, and r²SCAN's change of stress on a fine one corrects for that, except in a magnetic or correlated insulator, or where a strain nearly closes r²SCAN's gap. The moduli are Hill's means at 0 K. The DFT code relaxes the crystal and each strained cell's atoms, and gives the stresses. Our own scripts combine them and fit the constants.", "caveats": ["A hybrid's shear constants of a metal may be far from converged on this k-mesh, and any instability may be the mesh's. In one test in PBE0, C₁₁ − C₁₂ ran from −29 to +86 GPa over five meshes.", "Those differ slightly, which adds to the error of any difference between the runs, and can by itself fail a check."]}, "caution": "Some of these results are doubtful; see the notes after them.", "values": {"bulk_modulus_in_GPa": 110, "shear_modulus_in_GPa": 94, "Young's_modulus_in_GPa": 219}, "structure": {"cell": {"a": 7.591, "c": 7.448}, "sites": [["Co", "2c", "1/3", "2/3", 0.25], ["Co", "6h", 0.8738, 0.7476, 0.25], ["Al", "2a", 0, 0, 0], ["Al", "6h", 0.5312, 0.0624, 0.25], ["Al", "12k", 0.194, 0.388, 0.0617]], "relaxed_in": "r²SCAN0", "starting_structure": "a measured one from the Crystallography Open Database"}, "notes_on_the_results": {"notes": ["The DFT code strained the relaxed crystal in r²SCAN0. Its largest moment is 0.54 μB. Its stresses are corrected for a coarse k-mesh by runs of r²SCAN. r²SCAN has next to no gap there, so that correction is rough. With unscreened exchange a metal's shear constants may be further off. In our tests of HSE06 on six metals, a third fewer k-points along each axis of the coarse mesh moved the bulk modulus by up to 1% and the shear modulus by up to 17%. None of the six had moments, and a magnet's moduli may move more. HSE06 is poor for d metals. In a magnetic alloy or element, r²SCAN0 has several states of the d orbitals, and one of lower symmetry may lie below this one. In our tests in HSE06 one did in four of eight such metals, by 0.04 to 0.21 eV per atom.", "Elastic constants in GPa (atoms relaxed under strains of about 2%, x along a and y in the plane of a and b): C₁₁ = 196, C₁₂ = 43.8, C₁₃ = 56.1, C₃₃ = 307, C₄₄ = 110.", "A polycrystal, by Hill's mean: bulk modulus 110 GPa, shear modulus 93.7 GPa, Young's modulus 219 GPa, Poisson's ratio 0.17.", "The constants are rough, as the moments change abruptly under strain.", "Held at r²SCAN0's lattice and not its own, and with its atoms relaxed, r²SCAN gives a bulk modulus of 148 GPa and a shear modulus of 98.9 GPa."], "on_the_method": {"caveats": ["The DFT code strained the relaxed crystal in r²SCAN0. Its largest moment is 0.54 μB. Its stresses are corrected for a coarse k-mesh by runs of r²SCAN.", "The constants are rough, as the moments change abruptly under strain.", "r²SCAN has next to no gap there, so that correction is rough. With unscreened exchange a metal's shear constants may be further off. In our tests of HSE06 on six metals, a third fewer k-points along each axis of the coarse mesh moved the bulk modulus by up to 1% and the shear modulus by up to 17%.", "None of the six had moments, and a magnet's moduli may move more. HSE06 is poor for d metals. In a magnetic alloy or element, r²SCAN0 has several states of the d orbitals, and one of lower symmetry may lie below this one. In our tests in HSE06 one did in four of eight such metals, by 0.04 to 0.21 eV per atom."]}}, "run_times": {"this_calculation": ["r²SCAN relaxation in a fixed cell for the elastic constants, 10 runs (28 atoms, 8×8×8 k-mesh, spin-polarised, 4 steps): 1.8 to 16 min each on 16 vCPUs, summing to 68 min.", "r²SCAN0 relaxation in a fixed cell for the elastic constants, 5 runs (28 atoms, 3×3×3 k-mesh, spin-polarised): from 18 min (3 steps) to 3.6 h (7 steps) on 16 vCPUs, summing to 7.5 h.", "r²SCAN single point for the elastic constants, 6 runs (28 atoms, 3×3×3 k-mesh, spin-polarised): 10 to 12 s each on 4 vCPUs (AMD EPYC), summing to 64 s.", "r²SCAN single point for the elastic constants, 4 runs (28 atoms, 3×3×3 k-mesh, spin-polarised): 9 to 14 s each on 16 vCPUs, summing to 47 s.", "r²SCAN single point for the elastic constants, 10 runs (28 atoms, 8×8×8 k-mesh, spin-polarised): 63 s to 9.9 min each on 16 vCPUs, summing to 29 min.", "Together these used 146 vCPU-hours."]}}